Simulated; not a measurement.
{"formula": "Ni3Cu", "space_group": "P-6m2", "property": "plasma frequency and Fermi velocity", "method": {"name": "r²SCAN", "program": "The DFT code and BoltzTraP2 26.3.1", "known_error": "In our tests on 28 metals, its plasma frequencies missed the measured ones by 13% in the median and were mostly too high, most of all in the magnets Fe and FeSn, at 1.7 and 2.6 times the measured."}, "notes": ["BoltzTraP2 interpolated the bands from 350 irreducible k-points. The sums over the Fermi surface are at 300 K, without spin–orbit coupling. The plasma frequency is Drude's, unscreened. All electrons are taken to have one mean free path λ, which isn't calculated. Correlations that make electrons heavier are left out.", "These are the figures of the magnetic order that is given, and can change much with that order.", "The remaining notes are on the crystal's structure and ground state.", "r²SCAN can give a metal moments that are too large, or that the real one lacks, and can choose the wrong order."], "caution": "The crystal's structure or ground state is in some doubt; see the notes after the results.", "values": {"plasma_frequency_eV": 6.28, "rms_fermi_velocity_1e5_m_per_s": 4.57, "resistivity_times_mean_free_path_1e-16_ohm_m2": 7.53, "lowest_plasma_frequency_eV": 5.54, "highest_plasma_frequency_eV": 6.61, "resistivity_times_mean_free_path_along_best_axis_1e-16_ohm_m2": 6.3, "resistivity_times_mean_free_path_along_worst_axis_1e-16_ohm_m2": 12.4, "spin_polarisation_of_current_percent": 55}, "structure": {"cell": {"a": 2.47, "c": 8.147}, "sites": [["Ni", "1a", 0, 0, 0], ["Ni", "2h", "1/3", "2/3", 0.2455], ["Cu", "1f", "2/3", "1/3", 0.5]], "relaxed_in": "r²SCAN", "starting_structure": "a calculated one from the Alexandria database"}, "ground_state": {"method": "r²SCAN", "program": "dft", "energy_above_hull_meV_per_atom": 37, "magnetic_order": "ferromagnetic", "kind_of_order_is_decided_in_this_method": false}, "notes_on_the_results": {"notes": ["The plasma frequency is 6.61 eV in the ab plane and 5.54 along c, with a root mean square of 6.28.", "The resistivity times λ is 6.30 × 10⁻¹⁶ Ω m² in the ab plane and 12.4 along c, with a harmonic mean of 7.53.", "The mean plasma frequency is 5.53 eV for the majority spin and 2.97 eV for the minority spin, which add in squares. In these sums the two spins have 0.15 and 0.62 states per eV and atom, with root-mean-square velocities of 9.02 and 2.42 × 10⁵ m/s. With one relaxation time, the current's spin polarisation is 55%, in favour of the majority spin.", "The remaining notes are on the crystal's structure and ground state.", "Another structure of this formula, one from Alexandria in space group R-3m, lies 11 meV per atom below the crystal.", "The magnetic order is undecided, since the lowest states are too close to rank with confidence."]}, "run_times": {"this_property": ["r²SCAN single point with band energies (4 atoms, 5,832 k-points, bands at 160 k-points, spin-polarised): 55 s on 4 vCPUs (AMD EPYC).", "r²SCAN single point with band energies, 2 runs (4 atoms, 5,832 k-points, spin-polarised): 15 s (bands at 320 k-points) and 18 s (bands at 350 k-points) on 16 vCPUs (AMD EPYC).", "BoltzTraP2, band interpolation and Boltzmann transport, 2 runs (4 atoms, 14 bands): 30 s (350 irreducible k-points) and 33 s (160 irreducible k-points) on 4 vCPUs.", "Together these used 17 vCPU-minutes."]}}